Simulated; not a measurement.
{"formula": "C10H9Cl2NO3", "space_group": "P-1", "property": "refractive index and optical absorption", "method": {"name": "r²SCAN+rVV10 by independent particles, moved to HSE06's gap, without excitons, local fields, phonons or spin–orbit coupling", "program": "dft", "known_error": "In our tests on three crystals of molecules or rare-gas atoms the refractive index was 6 to 9% too high, partly because their relaxed cells are denser than the measured ones."}, "notes": ["Local fields, which are strong in a molecule or a molecular ion, would lower the index most along its bonds, and can halve the birefringence, though they hardly changed a carbonate's.", "The onsets rest on HSE06's gap, which is too narrow in such crystals, and leave out excitons, which lower a real edge and so take back much of that error, or reverse it. In our two tests, that gap lay 0.3 and 0.4 eV above the measured edge of absorption.", "Coordinates of k are in the reciprocal axes of the conventional cell.", "The remaining notes are on the crystal's structure and ground state.", "In a crystal of molecules, the gap in r²SCAN+rVV10 was typically 35 to 45% narrower than by G₀W₀ in our tests."], "structure": {"cell": {"a": 4.811, "b": 8.6, "c": 13.258, "alpha": 72.91, "beta": 81.43, "gamma": 83.78}, "sites": [["C", "2i", 0.0528, 0.0177, 0.1727], ["C", "2i", 0.063, 0.2389, 0.4626], ["C", "2i", 0.0706, 0.176, 0.2979], ["C", "2i", 0.0948, 0.7617, 0.1169], ["C", "2i", 0.151, 0.7071, 0.7287], ["C", "2i", 0.1567, 0.6431, 0.5612], ["C", "2i", 0.1798, 0.1484, 0.3939], ["C", "2i", 0.2344, 0.915, 0.1103], ["C", "2i", 0.2568, 0.6181, 0.658], ["C", "2i", 0.282, 0.6495, 0.0646], ["H", "2i", 0.0302, 0.6926, 0.1991], ["H", "2i", 0.0997, 0.2112, 0.9204], ["H", "2i", 0.2322, 0.6829, 0.8038], ["H", "2i", 0.2436, 0.5729, 0.507], ["H", "2i", 0.2681, 0.9882, 0.0273], ["H", "2i", 0.2992, 0.4391, 0.039], ["H", "2i", 0.3509, 0.0568, 0.4143], ["H", "2i", 0.4078, 0.0602, 0.2242], ["H", "2i", 0.4418, 0.8853, 0.1374], ["O", "2i", 0.1713, 0.5117, 0.0769], ["O", "2i", 0.2048, 0.9641, 0.8274], ["O", "2i", 0.4848, 0.3158, 0.9851], ["N", "2i", 0.1948, 0.0848, 0.2286], ["Cl", "2i", 0.197, 0.2058, 0.5823], ["Cl", "2i", 0.479, 0.5348, 0.3065]], "relaxed_in": "r²SCAN+rVV10", "starting_structure": "a measured one from the Crystallography Open Database"}, "values": {"refractive_index_at_long_wavelengths": 1.75, "electronic_permittivity": 3.07, "refractive_index_at_589_nm": 1.79, "refractive_index_at_589_nm_by_polarisation": {"at 49° from b": 1.6, "at 35° from a": 1.87, "at 23° from c": 1.89}, "birefringence_at_long_wavelengths": 0.257, "birefringence_at_589_nm": 0.293, "abbe_number": 26, "onset_of_direct_absorption_at_1_per_μm_eV": 4.84, "onset_above_band_gap_eV": 0.02, "onset_of_direct_absorption_at_10_per_μm_eV": 4.84, "direct_absorption_at_589_nm_per_μm": 0, "efficiency_of_an_ideal_solar_cell_0.5_μm_thick_by_direct_absorption_percent": 0.0}, "ground_state": {"method": "r²SCAN+rVV10", "program": "dft", "energy_above_hull_meV_per_atom": 227, "magnetic_order": "none"}, "notes_on_the_results": {"notes": ["Every transition is moved up by 0.79 eV, which makes the least direct gap 4.84 eV, as in HSE06. The band gap in HSE06 is 4.81 eV, and without phonons nothing is absorbed between the two.", "The transition across r²SCAN+rVV10's least direct gap, at a point near k = (0.45, −0.06, 0.06), is allowed: its Kane energy 2|p|²/m is 1.43 eV, as a mean over polarisations.", "Some polarisation reaches 1 per μm at 4.84 eV, and at 5.04 eV all of them do, a spread of 0.20 eV. The first polarisation lies at 22° from c and the last at 50° from a, 89° apart.", "Up to 12 eV, the mean ε₂, smoothed by 0.1 eV, has peaks of 5.1 at 5.4 eV, 2.0 at 6.6 eV, 1.7 at 7.9 eV and 3.3 at 11.4 eV.", "The remaining notes are on the crystal's structure and ground state.", "Its volume ends 7% smaller than in the measured structure from which it began. The calculation leaves out thermal and zero-point expansion."]}, "run_times": {"this_property": ["HSE06 single point with band energies (50 atoms, 12 k-points, bands at 9 k-points): 63 s on 16 vCPUs (Intel Xeon).", "r²SCAN+rVV10 single point with independent-particle optics (50 atoms, 36 k-points, 18-point k-mesh for the optics, 210 bands, k·p interpolation between the k-points): 33 s on 16 vCPUs (Intel Xeon).", "r²SCAN+rVV10 single point with independent-particle optics (50 atoms, 36 k-points, 1 k-point for the optics, 77 empty bands): 37 s on 16 vCPUs (Intel Xeon).", "Together these used 35 vCPU-minutes."]}}